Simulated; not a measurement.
{"formula": "CoIrZnGe", "space_group": "F-43m", "property": "plasma frequency and Fermi velocity", "method": {"name": "r²SCAN", "program": "The DFT code and BoltzTraP2 26.3.1", "known_error": "In our tests on 28 metals, its plasma frequencies missed the measured ones by 13% in the median and were mostly too high, most of all in the magnets Fe and FeSn, at 1.7 and 2.6 times the measured."}, "notes": ["BoltzTraP2 interpolated the bands from 189 irreducible k-points. The sums over the Fermi surface are at 300 K, without spin–orbit coupling, averaged over magnetic domains. The plasma frequency is Drude's, unscreened. All electrons are taken to have one mean free path λ, which isn't calculated. Correlations that make electrons heavier are left out.", "These are the figures of the magnetic order that is given, and can change much with that order.", "The remaining notes are on the crystal's structure and ground state.", "r²SCAN puts the magnetic metals Cr, Fe and Co too low in energy beside many of their compounds, so one that has been made can seem unstable, most of all where that element is among its competing phases.", "r²SCAN can give a metal moments that are too large, or that the real one lacks, and can choose the wrong order."], "structure": {"cell": {"a": 5.92}, "sites": [["Co", "4a", 0, 0, 0], ["Ir", "4b", 0.5, 0.5, 0.5], ["Zn", "4c", 0.25, 0.25, 0.25], ["Ge", "4d", 0.75, 0.75, 0.75]], "relaxed_in": "r²SCAN", "starting_structure": "a calculated one from the Open Quantum Materials Database"}, "values": {"plasma_frequency_eV": 4.94, "rms_fermi_velocity_1e5_m_per_s": 6.5, "resistivity_times_mean_free_path_1e-16_ohm_m2": 13.6}, "ground_state": {"method": "r²SCAN", "program": "dft", "energy_above_hull_meV_per_atom": 96, "magnetic_order": "antiferromagnetic"}, "notes_on_the_results": {"notes": ["On their own k-mesh, these sums have 0.29 states per eV and atom at the Fermi level."]}, "run_times": {"this_property": ["r²SCAN single point with band energies, 3 runs (8 atoms, 2,048 k-points, spin-polarised): from 20 s (bands at 84 k-points) to 26 s (bands at 320 k-points) on 16 vCPUs (AMD EPYC), summing to 71 s.", "BoltzTraP2, band interpolation and Boltzmann transport, 2 runs (8 atoms, 10 bands): 10 s (84 irreducible k-points) and 11 s (189 irreducible k-points) on 4 vCPUs (AMD EPYC).", "Together these used 20 vCPU-minutes."]}}